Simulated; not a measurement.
{"formula": "Ta2NiRh5", "space_group": "Pbam", "property": "electric field gradients and quadrupole couplings", "method": {"name": "r²SCAN", "program": "our DFT code", "known_error": "In our tests on 74 crystals, none a known magnet or with a U, 83 quadrupole couplings lay typically 10% from the measured ones, but small ones can be far off, and in four salts with nearly degenerate d orbitals Fe's Mössbauer splittings were mostly 1.6 to 3 times too large."}, "notes": ["The gradients are for atoms at rest. Vzz is the tensor's principal value of largest size. A coupling is the size of eQVzz/h, for the isotope's tabulated quadrupole moment Q (Stone, IAEA, INDC(NDS)-0833, 2021). A site's number counts its element's sites in the structure's order.", "Spin–orbit coupling is left out, which can move the gradients at and beside Ta. In our tests it moved some heavy elements' by next to nothing, and Bi's in Bi₂Se₃ by over half.", "The gradient at Ni is less sure than the known error says. In our repeats of gradients over 0.3 × 10²¹ V/m² that passed our other checks, our DFT code's and VASP's sizes differed by over a quarter at 17 of 48 sites of Ni and 12 of 44 of Ir, against 4% of all others.", "The gradients are those of the magnetic state, whose order, uneven filling of the orbitals or slight distortion can give a site a gradient or an asymmetry that the structure's symmetry forbids. Where it makes a site's atoms differ, the largest is given. An NQR line leaves out the hyperfine field of that order, which would split it."], "caution": "Some of these results are doubtful; see the notes after them.", "values": {"sites": {"Ta": {"Vzz_1e21_V_per_m2": -0.99, "asymmetry": 0.37, "isotope": "181Ta", "quadrupole_coupling_size_MHz": 76.0, "highest_NQR_line_MHz": 16.1}, "Ni": {"Vzz_1e21_V_per_m2": 0.48, "asymmetry": 0.62, "Vzz_axis": "at 89° to its shortest bond (to Rh)", "isotope": "61Ni", "quadrupole_coupling_size_MHz": 1.89, "highest_NQR_line_MHz": 1.01}, "Rh1": {"Vzz_1e21_V_per_m2": -3.51, "asymmetry": 0.88}, "Rh2": {"Vzz_1e21_V_per_m2": -4.04, "asymmetry": 0.59}, "Rh3": {"Vzz_1e21_V_per_m2": -3.84, "asymmetry": 0.12}}}, "structure": {"cell": {"a": 5.411, "b": 10.797, "c": 3.853}, "sites": [["Ta", "4g", 0.2454, 0.3758, 0], ["Ni", "2b", 0, 0, 0.5], ["Rh", "2d", 0, 0.5, 0.5], ["Rh", "4g", 0.2371, 0.1214, 0], ["Rh", "4h", 0.0127, 0.7515, 0.5]], "relaxed_in": "r²SCAN", "starting_structure": "a calculated one from the Alexandria database"}, "ground_state": {"method": "r²SCAN", "program": "our DFT code", "energy_above_hull_meV_per_atom": 6, "magnetic_order": "ferromagnetic", "kind_of_order_is_decided_in_this_method": false}, "notes_on_the_results": {"notes": ["At Ni, a coarser mesh of k-points changes the gradient by 9%.", "By Löwdin's projections, Ni's d orbitals hold 8.77 electrons, and dxy + dx²−y² − (dxz + dyz)/2 − dz² is −0.01, with z along the axis of Vzz. These counts move charge from anions to cations, so they compare only between sites with like neighbours, and to about 0.03 electron. A positive imbalance makes Vzz more positive, but uneven p orbitals, which aren't counted, often outweigh it.", "At Ta, Rh1, Rh2 and Rh3, a coarser mesh of k-points may change the gradient by up to a quarter, or by 0.04 × 10²¹ V/m² where it is small.", "Where the asymmetry is near 1, Vzz's sign and axis say little.", "The remaining notes are on the crystal's structure and ground state.", "The magnetic order is undecided, since the lowest states are too close to rank with confidence. DFT often gives a metal weak moments that the real one lacks, so this one's may not be real."]}, "run_times": {"this_property": ["Our DFT code, r²SCAN single point with electric field gradients, 2 runs (16 atoms, spin-polarised): 2.4 min (420 k-points) and 3.2 min (840 k-points) on 16 vCPUs (AMD EPYC).", "Our DFT code, r²SCAN single point (16 atoms, 440 k-points, spin-polarised): 1.7 min on 16 vCPUs (AMD EPYC).", "Together these used 1.9 vCPU-hours."]}}